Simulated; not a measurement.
{"formula": "CuZn2GaTe4", "space_group": "I-42m", "property": "phonon spectrum", "method": {"name": "harmonic phonons by finite displacements in r²SCAN+rVV10", "program": "The DFT code for the forces and phonopy 4.13 for the interpolation, with our own scripts for the force constants and sums", "known_error": "In our tests of r²SCAN on insulators without moments, the highest optical frequency at Γ, without any longitudinal shift, was typically 1.3% from the measured one (91 crystals) and the entropy at 298 K 1.2% (62), with nine in ten within about 6 and 4%, but one soft polar mode was 30% too low."}, "notes": ["The force constants are from frozen waves at 4 distinct wavevectors, on a superlattice that is at least 12 Å across.", "The LO–TO splitting is from Born charges and ε∞ found by perturbation theory with r²SCAN.", "The optical frequencies at Γ are without the shift of the longitudinal modes.", "The sums over the modes are given whether or not the crystal survives to each temperature, and leave out anharmonicity and thermal expansion.", "An instability between the calculated wavevectors could be missed, as could a weak one to a uniform strain.", "The Debye temperature is that of a Debye spectrum with the same mean frequency, and can lie far from the usual one, which rests on the sound waves.", "The dispersion's lines are in the reciprocal axes of the conventional cell, and run from Γ up to the wave that doubles the primitive cell. A point with * is interpolated, which is least sure for the lowest branches, and can make a real mode imaginary. At ζ = 0 the longitudinal modes have their shift for that direction.", "Wavevectors q are in the reciprocal axes of the conventional cell.", "The values leave out spin–orbit coupling.", "The remaining notes are on the crystal's structure and ground state.", "r²SCAN+rVV10 puts Cu's and Ag's filled d levels too high, so such a compound's gap is typically 0.6 to 1.1 eV too narrow, and can close.", "With spin–orbit coupling a gap in r²SCAN+rVV10 is usually too narrow, so it needn't be nearer the real one than the gap without."], "values": {"has_imaginary_modes": false, "highest_frequency_cm-1": 216, "optical_frequencies_at_gamma_cm-1": [56, 56, 71, 76, 76, 78, 134, 136, 149, 154, 154, 165, 180, 180, 182, 182, 184, 190, 204, 204, 205], "highest_longitudinal_frequency_at_gamma_cm-1": 216, "frequencies_at_zone_boundary_cm-1": {"q = (1/2, 1/2, 0)": [42, 42, 44, 44, 50, 51, 74, 74, 113, 118, 137, 141, 162, 164, 164, 177, 180, 183, 184, 184, 192, 207, 207, 209], "q = (0, 0, 1)": [48, 48, 52, 52, 55, 56, 56, 62, 92, 98, 148, 148, 160, 160, 170, 179, 179, 182, 183, 183, 201, 210, 210, 212], "q = (1/2, 0, 1/2)": [49, 50, 59, 60, 62, 65, 79, 80, 98, 101, 126, 131, 157, 163, 167, 179, 180, 180, 183, 190, 193, 197, 210, 215]}, "dispersion_cm-1": {"(ζ, 0, 0)": {"ζ = 0": [0, 0, 0, 56, 56, 71, 76, 76, 77, 134, 136, 149, 154, 154, 165, 180, 180, 182, 184, 188, 190, 204, 205, 216], "ζ = 1/4*": [29, 34, 47, 61, 62, 63, 70, 77, 80, 128, 129, 142, 157, 160, 163, 180, 180, 181, 183, 189, 192, 200, 207, 216], "ζ = 1/2*": [50, 52, 52, 54, 69, 73, 75, 77, 92, 115, 115, 135, 156, 166, 166, 179, 180, 181, 182, 189, 193, 197, 210, 215], "ζ = 3/4*": [51, 51, 56, 57, 60, 63, 63, 68, 98, 101, 129, 141, 158, 166, 169, 180, 181, 182, 183, 187, 194, 204, 211, 212], "ζ = 1": [48, 48, 52, 52, 55, 56, 56, 62, 92, 98, 148, 148, 160, 160, 170, 179, 179, 182, 183, 183, 201, 210, 210, 212]}, "(ζ, ζ, 0)": {"ζ = 0": [0, 0, 0, 56, 56, 71, 76, 76, 77, 134, 136, 149, 154, 154, 165, 180, 180, 182, 184, 188, 190, 204, 205, 216], "ζ = 1/8*": [17, 23, 37, 57, 63, 66, 71, 77, 80, 131, 133, 145, 156, 158, 164, 180, 181, 182, 183, 189, 190, 203, 205, 216], "ζ = 1/4*": [32, 45, 55, 58, 59, 69, 70, 73, 77, 131, 131, 138, 160, 160, 163, 180, 181, 182, 182, 189, 191, 201, 207, 214], "ζ = 3/8*": [42, 46, 48, 53, 55, 57, 64, 79, 96, 129, 135, 137, 160, 163, 165, 179, 180, 182, 183, 186, 191, 204, 208, 210], "ζ = 1/2": [42, 42, 44, 44, 50, 51, 74, 74, 113, 118, 137, 141, 162, 164, 164, 177, 180, 183, 184, 184, 192, 207, 207, 209]}, "(0, 0, ζ)": {"ζ = 0": [0, 0, 0, 56, 56, 71, 76, 76, 78, 134, 136, 149, 154, 154, 166, 180, 180, 182, 182, 190, 196, 204, 204, 214], "ζ = 1/4*": [15, 15, 25, 56, 56, 69, 74, 74, 76, 136, 138, 143, 155, 155, 168, 180, 180, 182, 182, 189, 197, 205, 205, 214], "ζ = 1/2*": [29, 29, 50, 56, 56, 63, 67, 67, 70, 130, 141, 142, 158, 158, 170, 180, 180, 182, 182, 186, 198, 207, 207, 213], "ζ = 3/4*": [41, 41, 54, 54, 57, 60, 60, 64, 74, 114, 146, 147, 159, 159, 170, 179, 179, 183, 183, 183, 200, 209, 209, 212], "ζ = 1": [48, 48, 52, 52, 55, 56, 56, 62, 92, 98, 148, 148, 160, 160, 170, 179, 179, 182, 183, 183, 201, 210, 210, 212]}}, "density_of_states": {"bin_width_cm-1": 20, "percent_of_modes": [0, 2, 18, 14, 2, 3, 10, 4, 13, 23, 11]}, "mean_frequency_cm-1": 131, "mean_frequency_by_element_cm-1": {"Cu": 128, "Zn": 141, "Ga": 164, "Te": 119}, "debye_temperature_of_the_mean_frequency_K": 252, "widest_gap_cm-1": 7, "branch_groups": [{"branches": 15, "range_cm-1": [0, 170], "kinetic_energy_percent": {"Te": 58, "Cu": 19, "Zn": 17}}, {"branches": 9, "range_cm-1": [177, 216], "kinetic_energy_percent": {"Zn": 38, "Te": 37, "Ga": 22}}], "zero_point_energy_meV_per_atom": 24.4, "vibrational_free_energy_meV_per_atom": {"50 K": 23, "100 K": 17, "200 K": -8, "298 K": -44, "600 K": -199, "1000 K": -465}, "vibrational_entropy_J_per_K_mol_atoms": {"50 K": 6.4, "100 K": 16.3, "200 K": 30.8, "298 K": 40.1, "600 K": 57.2, "1000 K": 69.9}, "isochoric_heat_capacity_J_per_K_mol_atoms": {"50 K": 10.1, "100 K": 18.3, "200 K": 22.9, "298 K": 24.0, "600 K": 24.7, "1000 K": 24.9}, "isochoric_specific_heat_at_298_K_J_per_g_K": 0.248, "mean_on_site_force_constant_N_per_m": {"Cu": 70, "Zn": 89, "Ga": 127, "Te": 132}, "rms_displacement_along_one_axis_at_298_K_Å": {"Cu": 0.126, "Zn": 0.12, "Ga": 0.107, "Te": 0.102}, "rms_displacement_along_one_axis_at_0_K_Å": {"Cu": 0.052, "Zn": 0.049, "Ga": 0.045, "Te": 0.039}, "rms_displacement_by_axis_at_298_K_Å": {"Cu": {"c": 0.126, "perpendicular to c": 0.125}, "Zn": {"c": 0.119, "perpendicular to c": 0.121}, "Ga": {"c": 0.106, "perpendicular to c": 0.108}, "Te": {"c": 0.101, "perpendicular to c": 0.102}}}, "structure": {"cell": {"a": 6.041, "c": 12.051}, "sites": [["Cu", "2a", 0, 0, 0], ["Zn", "4d", 0, 0.5, 0.25], ["Ga", "2b", 0, 0, 0.5], ["Te", "8i", 0.245, 0.245, 0.1228]], "relaxed_in": "r²SCAN+rVV10", "starting_structure": "a calculated one from the Materials Project"}, "ground_state": {"method": "r²SCAN+rVV10", "program": "dft", "energy_above_hull_meV_per_atom": 5, "magnetic_order": "none"}, "notes_on_the_results": {"notes": ["The zone's boundary is listed only where a wave doubles the cell. The softest mode there has 62% of its kinetic energy on Te and 32% on Zn. Zn moves furthest."]}, "run_times": {"this_property": ["r²SCAN+rVV10 single point (8 atoms, 128 k-points): 19 s on 4 vCPUs (AMD EPYC).", "r²SCAN+rVV10 single point, 34 runs: from 10 s (8 atoms, 128 k-points) to 38 s (16 atoms, 64 k-points) on 16 vCPUs (AMD EPYC), summing to 12 min.", "r²SCAN DFPT permittivity and Born charges with their ground state (8 atoms, 5×5×5 k-mesh, 8×8×8 k-mesh for the density and further k-points of its own for the field's response): 6.5 min on 4 vCPUs (AMD EPYC 7R43).", "phonopy, phonon spectrum and thermal properties from given force constants (8 atoms): 2 s on 4 vCPUs (AMD EPYC).", "phonopy, phonon density of states from given force constants (8 atoms): 2 s on 4 vCPUs (AMD EPYC).", "phonopy, phonon dispersion from given force constants (8 atoms): 1 s on 4 vCPUs (AMD EPYC).", "Together these used 3.6 vCPU-hours."]}}